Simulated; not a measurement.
{"fragment": "CH2C", "formula": "C2H2", "face": "Ir(100)", "about": "Part of a network of reactions for the thermal atomic layer deposition of Ir on itself. The slab was cut from the crystal at rev-vdW-DF2's lattice (a = 3.859 Å), and is 7.7 Å thick, with its lowest 60% of atoms held. In rev-vdW-DF2 its surface energy is 22% above that of the lowest face that was tried, (111). In rev-vdW-DF2's tests of this slab with Cl, CO and an adatom, a finer k-mesh than the energies' moved an energy of adsorption by up to 0.009 eV (0.5%), a wider cell (where the site was the same) by 0.02 eV (0.9%), and more held layers by 0.06 eV (3.3%), where the percentages are of those energies' mean size. This face is as it was cut. A real clean Ir(100) takes on a denser, nearly hexagonal top layer, which many adsorbates undo, and which wasn't calculated.", "method": "Plane-wave PAW DFT. rev-vdW-DF2 made the structures and vibrations, from starts that learned potentials proposed, and r²SCAN+rVV10, optB88-vdW and RPBE are single points on those structures. optB88-vdW is close kin to rev-vdW-DF2, so their agreement shows little, and RPBE has no dispersion, so it binds large fragments too weakly. A star marks what is adsorbed. Each fragment is alone in its cell on a clean face, where a film that grows is crowded and rough. Energies are electronic, with no zero-point energy unless they say so. The slab is Ir80, with its lowest 48 atoms held, in a cell of 1.19 nm² by 22.5 Å, with a dipole correction. Its k-mesh is 2×2 shifted for structures and 3×3 shifted for energies, which are extrapolated from a Gaussian smearing of 0.2 eV. Each energy had a search for lower electronic states. rev-vdW-DF2's also tested for a magnet, and the other methods have spin only where it found one. Free molecules and solids were relaxed in rev-vdW-DF2 too, in cells and meshes of their own, and each method has one cutoff for them and the slab. Atoms count as bonded within 1.22 times the sum of their covalent radii plus 0.1 Å, and hollows of different stacking aren't told apart. Wavenumbers are with the slab held still, so by the reduced mass the stretch of a bond to one of its atoms is too low, by up to about half where that atom is much the lighter.", "search": "The learned potential PET-MAD relaxed 40 starts, which were made by docking it at random sites. It then tried 16 changes to the lowest. Another learned potential relaxed 96 more starts. DFT relaxed 3 of the proposed structures.", "known_errors": ["Against 9 binding energies of H, O and small molecules on Ru, Rh and Ir, derived from measurements, the mean absolute error was 0.33 eV (29% of the mean size) in rev-vdW-DF2, 0.49 (43%) in r²SCAN+rVV10, 0.33 (29%) in optB88-vdW and 0.29 (25%) in RPBE. In rev-vdW-DF2, all of them were too strong. RPBE's error is mostly that of NH₃ and two alkanes, which it binds too weakly or not at all. In rev-vdW-DF2, 7 differences between them of over 0.2 eV (0.61 on average) were 25% off, and 100% had the right sign. So rev-vdW-DF2 missed our pass mark (0.2 eV and 25%, with differences under 50% off and 85% right in sign). Trends between faces are barely tested. No measured case had a halogen, a precursor or a large ligand, or was on Mo or a compound.", "A random 75 early fragments were searched again, about three times as hard and from another seed. In rev-vdW-DF2 that found a state over 0.1 eV lower (3% of a mean formation energy) in 6 of them, by at most 0.8 eV. The larger ones among them had had about 50 to 65 starts on PET-MAD, where later ones have 112."], "formation_energy_eV": {"reaction": "2 CH4(g) → CH2C* + 3 H2(g)", "rev-vdW-DF2": 1.34, "r²SCAN+rVV10": 1.42, "optB88-vdW": 1.44, "RPBE": 2.07, "range": "0.73 eV, 47% of their mean size (0.10 eV without RPBE)", "signs": "agree"}, "in_rev-vdW-DF2": {"bonded": "C to 4 Ir; C to 1 Ir", "bonds_to_the_slab_Å": {"C1–Ir(s)": [2.15, 2.16, 2.18, 2.18], "C2–Ir(s)": [2.22]}, "own_bonds_Å": {"C1–C2": 1.43, "C2–H3": 1.09, "C2–H4": 1.09}, "bader_charge_e": -0.39, "bader_charges_e": {"C1": -0.45, "C2": -0.07, "H3": 0.06, "H4": 0.06}, "work_function_eV": {"clean": 5.81, "with_it": 5.49}, "d_band_centre_of_the_bonded_atoms_when_clean_eV": -2.02, "largest_move_of_a_slab_atom_Å": 0.11, "wavenumbers_cm-1": "205 241 262 386 436 684 919 980 1174 1417 2995 3075", "poses_and_their_eV_above_it_on_the_structures_mesh": [["C to 4 Ir; C to 1 Ir", 0.0], ["C to 2 Ir; C to 1 Ir", 0.39]], "structure_Å": "C1 0.00 0.00 1.06; C2 -0.69 -0.69 2.11; H3 -1.49 -0.18 2.66; H4 -0.18 -1.49 2.66; Ir(s) 1.37 -1.34 0.02; Ir(s) 1.35 1.35 0.06; Ir(s) -1.37 -1.37 0.11; Ir(s) -1.34 1.37 0.02"}, "run_times": ["a search for a fragment's poses with the learned potential PET-MAD (84 atoms): 176 s on 16 vCPUs (AMD EPYC).", "relaxations with a learned potential, and not DFT (84 atoms): 17 s on one shared H100.", "rev-vdW-DF2 relaxation of a slab, 4 runs (80 to 84 atoms): 58 to 187 s each on 16 vCPUs (AMD EPYC, Intel Xeon).", "rev-vdW-DF2 single point on a slab, with a search for lower electronic states, 3 runs (80 to 84 atoms): 42 to 439 s each on 16 vCPUs (AMD EPYC, Intel Xeon).", "r²SCAN+rVV10 single point on a slab, with a search for lower electronic states, 2 runs (80 to 84 atoms): 184 to 255 s each on 16 vCPUs (AMD EPYC, Intel Xeon).", "optB88-vdW single point on a slab, with a search for lower electronic states, 2 runs (80 to 84 atoms): 99 to 119 s each on 16 vCPUs (Intel Xeon).", "RPBE single point on a slab, with a search for lower electronic states, 2 runs (80 to 84 atoms): 63 to 84 s each on 16 vCPUs (Intel Xeon).", "rev-vdW-DF2 force constants of an adsorbate by finite differences in the DFT code (84 atoms): 942 s on 16 vCPUs (Intel Xeon)."]}